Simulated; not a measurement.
{"formula": "BaPd2Zn2", "space_group": "Fddd", "property": "orbital make-up of the electronic states", "method": {"name": "r²SCAN, with Löwdin's projections of the states", "program": "our DFT code", "known_error": "In our tests on 61 crystals, our DFT code and VASP agreed within 0.05 eV on a centre and 1 point on a share nine times in ten, but another choice of orbitals often changes a share by 10 to 60% of itself, and typically moves a centre by 0.1 eV, or by 0.3 for an early metal's d and 0.7 for a metal's p."}, "notes": ["Our DFT code projects the states on free atoms' orbitals, made orthogonal by Löwdin's method, and our own script averages over energy, so counts and shares are approximate.", "A shell's centre is the mean energy of the middle 80% of its filled states, over all its element's atoms, and its marks are the means around their 10% and 90% points. Its count includes its share of the bonds, so a formally empty shell has one too.", "In our tests against measurement (in arXiv:1505.05245 and arXiv:2007.11150), r²SCAN put the d states of Zn and Cd 1.6 to 3.2 eV too high.", "Energies are from the Fermi level, and states are counted down to −12 eV, or −17 for Ba 5p and Zn 3d. A shell may have gaps between its marks, so its centre is a mean and needn't be a level. Weight in a distant band can pull a mark far out, and the centre too.", "Densities of states are of both spins, and are converged to about 5%, except beside narrow peaks and in dips. Those at the Fermi level are averaged over about 0.1 eV, so beside a steep edge they take in its tail.", "The empty d shell of Ba is projected on for the shares, and not for the counts.", "The d shell of Ba is wide enough to take in part of the neighbours' states, so its weight at the Fermi level can be too high.", "These states are calculated without spin–orbit coupling, which would split Ba 5p."], "caution": "Some of these results are doubtful; see the notes after them.", "values": {"filled_shells": {"Ba 5p": {"electrons_per_atom": 6.0, "centre_eV": -13.87, "lower_mark_eV": -14.0, "upper_mark_eV": -13.7}, "Pd 4d": {"electrons_per_atom": 9.6, "centre_eV": -3.03, "lower_mark_eV": -4.5, "upper_mark_eV": -2.2}, "Zn 3d": {"electrons_per_atom": 10.0, "centre_eV": -7.31, "lower_mark_eV": -7.5, "upper_mark_eV": -7.0}}, "states_at_the_fermi_level_per_eV_per_atom": 0.39, "mean_states_per_eV_per_atom_in_ranges_from_the_fermi_level": {"−1.5 to 0 eV": 0.28, "−0.3 to 0 eV": 0.34, "0 to 0.3 eV": 0.4, "0 to 1.5 eV": 0.52}, "shares_at_the_fermi_level_percent": {"Ba 5d": 31, "Pd 4d": 13, "Zn 3d": 1, "the rest": 55}, "states_at_the_fermi_level_per_eV_per_atom_of_its_element": {"Ba 5d": 0.6, "Pd 4d": 0.13, "Zn 3d": 0.006}}, "structure": {"origin_choice": 2, "cell": {"a": 5.945, "b": 10.306, "c": 14.63}, "sites": [["Ba", "8a", 0.125, 0.125, 0.125], ["Pd", "16g", 0.125, 0.125, 0.5005], ["Zn", "16f", 0.125, 0.455, 0.125]], "relaxed_in": "r²SCAN", "starting_structure": "a calculated one from the Alexandria database"}, "ground_state": {"method": "r²SCAN", "program": "our DFT code", "energy_above_hull_meV_per_atom": 34, "magnetic_order": "none"}, "notes_on_the_results": {"notes": ["Within 1.5 eV of the Fermi level the density of states, per eV and atom and averaged over about 0.1 eV, is highest (0.67) at +1.30 eV. Within 1.5 eV of the Fermi level it is lowest (0.20) at the lower end of that range.", "The rest of the states lies in shells that aren't named, such as most elements' outer s, or in no orbital, as between the atoms. At the Fermi level it is so large that the named shells are a poor description. Most metals' empty p shells aren't projected on, so their neighbours' counts and shares take in part of that weight."]}, "run_times": {"this_property": ["Our DFT code, r²SCAN single point with density of states, 2 runs (10 atoms, 7×7×7 k-mesh, 14×14×14 k-mesh for the density of states): 45 s each on 16 vCPUs (AMD EPYC).", "Of these, the runs added for the analysis of the shells (methods run: r²SCAN) used 12 vCPU-minutes.", "Of these, the runs added for the analysis of the Fermi level (methods run: r²SCAN) used 12 vCPU-minutes.", "A calculation may also rest on runs that weren't added for it."]}}